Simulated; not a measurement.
{"formula": "CdSe", "space_group": "P6_3mc", "property": "a dopant's or impurity's charge states, levels and formation energy", "of": {"defect": "interstitial Si"}, "series": ["Guests between the atoms in CdSe (P6_3mc)", "Si between the atoms in different crystals"], "results": {"r²SCAN+rVV10": {"method": {"name": "r²SCAN+rVV10 supercell at one k-point, searched from several starting structures in PBEsol, corrected for its size, and set against HSE06's band edges, with the energies of the states that are stable or nearly so from a larger supercell of 96 atoms at four k-points", "program": "VASP 6.6.1 for the supercells and the alignment of the band edges, and our DFT code for the host's permittivities, gap in HSE06 and competing phases, with our own scripts for the search, the relaxations and the size correction", "known_error": "As it's run here, against 10 measured levels of interstitials (all in Si or Ge), this method was 0.08 eV off on average, or 7% of the gap (18% at worst), where guessing mid-gap is 27% off. Any that it didn't find in the gap (2) count as at its edge. That passed our mark. The tests of the method as it's run here weren't blind: the calculation, and our rules for which values count, were refined after results on those cases had been seen, though nothing was fitted to them. Formation energies were checked only for 8 interstitial 3d metals in Si, and were 0.43 eV (16%) from measured ones on average, and mostly too low.", "formation_energies": "They are VASP's, all lowered by 0.07 eV, which is our DFT code's difference from it on single points at a charge of +2, each with its own elements. That is because VASP's PAW files here are lighter."}, "values": {"host_band_gap_in_HSE06_eV": 1.58, "stable_charges": [4, 2, 0], "further_charges_may_be_stable": true, "transition_levels": [{"charges": "+4/+2", "above_valence_band_eV": 0.38, "below_conduction_band_eV": 1.21}, {"charges": "+2/0", "above_valence_band_eV": 1.4, "below_conduction_band_eV": 0.18}], "formation_energy_with_fermi_level_at_valence_band_top_eV": {"+4": -0.22, "+3": 0.57, "+2": 0.53, "+1": 2.0, "0": 3.34}, "formation_energy_with_fermi_level_in_mid_gap_eV": 2.12, "growth_for_these_energies": {"favours_the_defect": "most", "chemical_potentials_from_elements_at_0_K_eV": {"Si": 0.0}, "in_equilibrium_with": ["elemental Si"]}, "capture_of_a_carrier": {"check_of_the_relaxation_energy": {"method": "r²SCAN+rVV10 in VASP, on its own structures, corrected for each cell's size", "in_the_first_supercell_at_one_k_point_eV": 1.62, "in_96_atoms_with_four_k_points_eV": 1.58, "doubt": "With the atoms held in the first supercell, that method's carrier may be mixed with its band, so that value isn't settled."}, "charge_before": 3, "captures": "hole", "zero_phonon_line_eV": 0.79, "relaxation_energy_eV": null, "mean_phonon_energy_meV": null, "huang_rhys_factor": null, "classical_barrier_to_nonradiative_capture_eV": null, "emission_peak_if_radiative_eV": null, "emission_width_at_300_K_eV": null}}, "bader_charges": {"method": "Bader's partition of r²SCAN+rVV10's density in our DFT code, on VASP's structures and spins, in units of e. They are usually much smaller than formal charges.", "by_the_cell's_charge": {"+4": {"guest": 2.16, "nearest_neighbours": [{"element": "Se", "count": 4, "mean_charge": -0.95, "in_the_perfect_crystal": -0.82}]}, "+2": {"guest": 0.77, "nearest_neighbours": [{"element": "Cd", "count": 1, "mean_charge": 0.83, "in_the_perfect_crystal": 0.82}, {"element": "Se", "count": 3, "mean_charge": -0.83, "in_the_perfect_crystal": -0.82}]}, "0": {"guest": 0.42, "nearest_neighbours": [{"element": "Cd", "count": 2, "mean_charge": 0.66, "in_the_perfect_crystal": 0.82}, {"element": "Se", "count": 2, "mean_charge": -0.9, "in_the_perfect_crystal": -0.82}]}}}, "second_code": {"method": "Our DFT code repeated the stable states in r²SCAN+rVV10 as single points on VASP's structures and spins, with its own PAW files and its own energies of the elements. It then searched each for a lower electronic state, with the spin free and the atoms held. The structures, the band edges, any change in a larger supercell and any hydrogen-like estimate are taken from the first calculation, so those aren't checked.", "levels_above_valence_band": {"(+4/+2)": {"VASP_eV": 0.38, "dft_eV": 0.39, "difference_as_percent_of_the_gap": 0.9}, "(+2/0)": {"VASP_eV": 1.4, "dft_eV": 1.42, "difference_as_percent_of_the_gap": 1.3}}, "formation_energy_from_the_elements_in_mid_gap": {"VASP_eV": 2.18, "dft_eV": 2.12, "difference_as_percent": -3.0}, "search_by_charge": {"+4": "It found no state more than 0.05 eV lower.", "+2": "It found no state more than 0.05 eV lower.", "0": "It found no state more than 0.05 eV lower."}}, "g0w0": {"method": "Our DFT code ran G₀W₀ from r²SCAN, without spin–orbit coupling, on the host's own cell, with a k-mesh of 4×4×3, and on the defect's closed shells, with the supercell's 48 sites and one k-point. A closed shell's quasiparticle gives the level with the atoms held, and our own code corrects that for the cell's size, taking its charge as a point. VASP's energy of the relaxation that follows is added where an electron leaves, and subtracted where one arrives. A level that takes several electrons at once is the mean of its steps. These levels weren't converged in the cell's size or checked against measurements, and a d or f level can depend strongly on the functional from which G₀W₀ starts.", "host's_gap_eV": 1.81, "levels": {"(+2/0)": {"r²SCAN+rVV10's_level_as_percent_of_HSE06's_gap": 89, "G₀W₀'s_level_above_its_valence_band_eV": 1.58, "as_percent_of_its_gap": 87, "steps": [{"from_charge": 2, "to_charge": 1, "G₀W₀'s_level_with_the_atoms_held_eV": 2.14, "r²SCAN+rVV10's_relaxation_energy_eV": 0.43, "change_in_a_larger_supercell_eV": -0.04}, {"from_charge": 0, "to_charge": 1, "G₀W₀'s_level_with_the_atoms_held_eV": 0.82, "r²SCAN+rVV10's_relaxation_energy_eV": 0.64, "change_in_a_larger_supercell_eV": 0.03}]}}}}, "HSE06": {"method": {"name": "HSE06 supercell at one k-point, with the atoms relaxed from where r²SCAN+rVV10 left them after a search in PBEsol, and corrected for its size, with r²SCAN+rVV10's changes of energy in a larger supercell of 96 atoms at four k-points", "program": "Our DFT code, after the semilocal runs in VASP 6.6.1, with our own scripts for the search, the relaxations and the size correction", "known_error": "As it's run here, against 9 measured levels of interstitials (all in Si or Ge), this method was 0.13 eV off on average, or 12% of the gap (28% at worst), where guessing mid-gap is 26% off. Any that it didn't find in the gap (2) count as at its edge. That missed our pass mark, since it lacked over a fifth of the levels. It gave no value for 1 more. The tests of the method as it's run here weren't blind: the calculation, and our rules for which values count, were refined after results on those cases had been seen, though nothing was fitted to them."}, "values": {"host_band_gap_eV": 1.58, "stable_charges": [4, 2, 1, 0], "further_charges_may_be_stable": true, "transition_levels": [{"charges": "+4/+2", "above_valence_band_eV": 0.42, "below_conduction_band_eV": 1.16}, {"charges": "+2/+1", "rests_on": "a hydrogen-like model with r²SCAN's band mass", "above_valence_band_eV": 1.52, "below_conduction_band_eV": 0.07, "kind": "shallow donor"}, {"charges": "+1/0", "above_valence_band_eV": 1.54, "below_conduction_band_eV": 0.05}]}}, "DD-RSH-CAM": {"method": {"name": "DD-RSH-CAM supercell at one k-point, with the atoms relaxed from where r²SCAN+rVV10 left them after a search in PBEsol, and corrected for its size, with r²SCAN+rVV10's changes of energy in a larger supercell of 96 atoms at four k-points", "program": "Our DFT code, after the semilocal runs in VASP 6.6.1, with our own scripts for the search, the relaxations and the size correction", "known_error": "As it's run here, against 9 measured levels of interstitials (all in Si or Ge), this method was 0.23 eV off on average, or 20% of the gap (54% at worst), and mostly too high, where guessing mid-gap is 26% off. Any that it didn't find in the gap (2) count as at its edge. That missed our pass mark, since it lacked over a fifth of the levels. It gave no value for 1 more. The tests of the method as it's run here weren't blind: the calculation, and our rules for which values count, were refined after results on those cases had been seen, though nothing was fitted to them."}, "values": {"host_band_gap_eV": 2.1, "stable_charges": [4, 2, 0], "further_charges_may_be_stable": true, "transition_levels": [{"charges": "+4/+2", "above_valence_band_eV": 0.73, "below_conduction_band_eV": 1.37}, {"charges": "+2/0", "above_valence_band_eV": 1.86, "below_conduction_band_eV": 0.24}]}}}, "agreement": "The functionals r²SCAN+rVV10, HSE06 and DD-RSH-CAM agree that this defect can turn positive (a donor level), but not on its charges: in r²SCAN+rVV10 and DD-RSH-CAM it is stable at a charge of +4, +2 and 0; in HSE06 at +4, +2, +1 and 0. A level counts here however deep it is, and needn't dope the crystal. Further charges may be stable in each. Of the levels that can be compared, (+4/+2) differs most: r²SCAN+rVV10, HSE06 and DD-RSH-CAM put it 24%, 27% and 35% of the way up their gaps, and differ by 11% of the gap. These results aren't independent: the hybrids start from r²SCAN+rVV10's structures and spins, or from each other's, and try no other charge, and r²SCAN+rVV10 takes HSE06's band edges.", "formation_energy_from_the_elements_in_mid_gap": {"about": "The guest comes from its element at 0 K, and any atom that it replaces returns to its own, so no compound limits their chemical potentials. The Fermi level is in the middle of HSE06's gap, and each method has its own lowest charge there. The elements have r²SCAN's structures and magnetic orders in each method, but for weak moments and moves worth under 0.05 eV, and any change that r²SCAN found in a larger supercell is added in each. Unless it's noted otherwise, the r²SCAN and rev-vdW-DF2 values are VASP's, shifted by our DFT code's difference from it on single points in r²SCAN. The HSE06 value comes from the same code and supercells as its levels, with no dispersion forces. The rev-vdW-DF2 value comes from single points in VASP on r²SCAN's structures and spins, at each charge within 0.5 eV of the lowest in r²SCAN. HSE06's and rev-vdW-DF2's formation energies haven't been checked against measurements.", "r²SCAN+rVV10": {"program": "VASP, shifted towards our DFT code", "charge": 2, "energy_eV": 2.12}, "HSE06": {"program": "our DFT code", "charge": 2, "energy_eV": 2.15, "by_charge_with_fermi_level_at_valence_band_top_eV": {"+4": -0.28, "+2": 0.57}}, "rev-vdW-DF2": {"program": "VASP, shifted towards our DFT code", "charge": 2, "energy_eV": 1.74}, "agreement": {"on_the_sign": "they agree", "spread_eV": 0.41, "spread_as_percent_of_the_mean_size": 20}}, "explaining_quantities": {"about": "These are for the first supercell, and the charges that came out stable, except those whose energy is only an estimate. Each functional relaxes from the last one's structure, and stops once it's predicted to gain under 8 meV more (16 in r²SCAN, after its first step), so distances may be a few hundredths of an Å off its own minimum, or still the last one's. One k-point can split bonds that should be equal, by as much as 6% for a soft centre in a narrow gap, and so a splitting of that size doesn't show a real distortion. A guest's move off its site may be false too. Orbitals are Kohn–Sham ones at the supercell's one k-point, which misses the band edges, and count from that functional's own valence-band top with no correction for the cell's charge, so they aren't transition levels. The nearest atoms needn't all be bonded.", "host_band_edges_on_r²SCAN+rVV10's_structure_with_the_mean_potentials_aligned": {"r²SCAN+rVV10": {"valence_band_top_eV": 0.0, "conduction_band_bottom_eV": 1.07}, "HSE06": {"valence_band_top_eV": -0.29, "conduction_band_bottom_eV": 1.3}}, "host_static_permittivity_in_r²SCAN_principal_values": [9.4, 9.4, 9.9], "r²SCAN+rVV10": {"moments_and_shares": "within VASP's atomic spheres", "by_charge": {"+4": {"nearest_atoms_Å": {"Se": [2.28, 2.31, 2.32, 2.34]}, "largest_move_of_a_host_atom_Å": 2.9, "the_cell's_moment_μB": 0, "highest_filled_orbital": {"eV": -0.31, "percent_on_the_guest": 0}, "lowest_empty_orbital": {"eV": 1.65, "percent_on_the_guest": 2}}, "+2": {"nearest_atoms_Å": {"Se": [2.56, 2.6, 2.61], "Cd": [3.12, 3.14, 3.14]}, "largest_move_of_a_host_atom_Å": 0.27, "the_cell's_moment_μB": 0, "highest_filled_orbital": {"eV": -0.21, "percent_on_the_guest": 17}, "lowest_empty_orbital": {"eV": 1.97, "percent_on_the_guest": 8}}, "0": {"nearest_atoms_Å": {"Se": [2.38, 2.65], "Cd": [2.52, 2.69]}, "largest_move_of_a_host_atom_Å": 1.16, "the_cell's_moment_μB": 0, "highest_filled_orbital": {"eV": 0.73, "percent_on_the_guest": 22}, "lowest_empty_orbital": {"eV": 2.12, "percent_on_the_guest": 3}}}}, "HSE06": {"moments_and_shares": "Hirshfeld's and Voronoi's, in our DFT code", "by_charge": {"+4": {"nearest_atoms_Å": {"Se": [2.28, 2.3, 2.31, 2.34]}, "largest_move_of_a_host_atom_Å": 2.89, "the_cell's_moment_μB": 0, "highest_filled_orbital": {"eV": -0.33, "percent_on_the_guest": 0}, "lowest_empty_orbital": {"eV": 2.22, "percent_on_the_guest": 1}}, "+2": {"nearest_atoms_Å": {"Se": [2.54, 2.58, 2.59], "Cd": [3.12, 3.13, 3.14]}, "largest_move_of_a_host_atom_Å": 0.26, "the_cell's_moment_μB": 0, "highest_filled_orbital": {"eV": -0.12, "percent_on_the_guest": 22}, "lowest_empty_orbital": {"eV": 2.5, "percent_on_the_guest": 8}}, "0": {"nearest_atoms_Å": {"Se": [2.37, 2.64], "Cd": [2.54, 2.69]}, "largest_move_of_a_host_atom_Å": 1.15, "the_cell's_moment_μB": 0, "highest_filled_orbital": {"eV": 0.83, "percent_on_the_guest": 29}, "lowest_empty_orbital": {"eV": 2.65, "percent_on_the_guest": 3}}}}, "DD-RSH-CAM": {"moments_and_shares": "Hirshfeld's and Voronoi's, in our DFT code", "by_charge": {"+4": {"nearest_atoms_Å": {"Se": [2.27, 2.3, 2.3, 2.33]}, "largest_move_of_a_host_atom_Å": 2.89, "the_cell's_moment_μB": 0, "highest_filled_orbital": {"eV": -0.33, "percent_on_the_guest": 0}, "lowest_empty_orbital": {"eV": 2.75, "percent_on_the_guest": 2}}, "+2": {"nearest_atoms_Å": {"Se": [2.53, 2.57, 2.58], "Cd": [3.13, 3.14, 3.14]}, "largest_move_of_a_host_atom_Å": 0.27, "the_cell's_moment_μB": 0, "highest_filled_orbital": {"eV": -0.05, "percent_on_the_guest": 24}, "lowest_empty_orbital": {"eV": 3.01, "percent_on_the_guest": 9}}, "0": {"nearest_atoms_Å": {"Se": [2.36, 2.63], "Cd": [2.56, 2.71]}, "largest_move_of_a_host_atom_Å": 1.12, "the_cell's_moment_μB": 0, "highest_filled_orbital": {"eV": 0.97, "percent_on_the_guest": 31}, "lowest_empty_orbital": {"eV": 3.18, "percent_on_the_guest": 4}}}}}, "structure": {"host": {"relaxed_in": "r²SCAN+rVV10", "relaxed_by": "our DFT code", "cell": {"a": 4.316, "c": 7.043}, "sites": [["Cd", "2b", "1/3", "2/3", 0], ["Se", "2b", "1/3", "2/3", 0.3757]], "starting_structure": "a measured one from the Crystallography Open Database"}, "defect_in_r²SCAN+rVV10": {"supercell_vectors_Å": [[8.633, 0.0, -7.043], [-4.316, 7.476, -7.043], [4.316, 7.476, 7.043]], "the_16_nearest_atoms_from_the_guest_by_charge_Å": {"+4": [["Se", -1.89, -1.05, -0.73], ["Se", 0.17, 2.22, -0.64], ["Se", 1.99, -0.99, -0.67], ["Se", 0.16, 0.1, 2.34], ["Cd", 2.46, 1.49, 1.11], ["Cd", -1.97, -1.05, -3.47], ["Cd", 0.15, 2.47, -3.4], ["Cd", -2.04, -3.71, 0.03], ["Cd", -2.08, -1.24, 3.48], ["Cd", 2.27, -1.12, -3.43], ["Cd", -4.27, 0.15, 0.17], ["Cd", 2.24, -3.66, 0.16], ["Cd", -2.08, 3.79, 0.06], ["Se", 0.17, 0.06, -4.42], ["Cd", 0.0, 2.68, 3.52], ["Cd", 2.34, -1.3, 3.56]], "+2": [["Se", -2.0, -1.17, 1.1], ["Se", 2.06, -1.15, 1.1], ["Se", 0.02, 2.37, 1.09], ["Cd", 2.3, -1.3, -1.66], ["Cd", -0.02, 2.66, -1.67], ["Cd", -2.29, -1.36, -1.66], ["Se", -2.15, 1.22, -2.33], ["Cd", -2.28, 1.34, 2.14], ["Se", 0.02, -2.49, -2.32], ["Se", 2.14, 1.26, -2.32], ["Cd", 0.04, -2.65, 2.14], ["Cd", 2.33, 1.36, 2.12], ["Se", -4.35, 2.55, 1.16], ["Se", 0.03, -5.04, 1.16], ["Cd", -4.32, 2.45, -1.47], ["Cd", 0.04, -4.99, -1.47]], "0": [["Se", -2.33, -0.19, 0.45], ["Cd", 0.84, 1.52, 1.83], ["Se", 0.5, 1.43, -2.17], ["Cd", 0.58, -2.33, -1.21], ["Cd", -2.02, 0.1, -2.32], ["Se", 3.22, 0.37, 1.07], ["Cd", 3.03, 0.35, -1.57], ["Cd", -1.62, -2.35, 1.97], ["Se", 0.67, -3.41, 1.21], ["Se", -1.59, -2.41, -2.73], ["Cd", 2.85, -2.08, 1.95], ["Se", 0.61, 4.04, 1.04], ["Se", 2.9, -2.12, -2.47], ["Cd", 0.59, 4.04, -1.57], ["Cd", -3.66, 1.62, 1.83], ["Se", 0.64, 1.51, 4.46]]}}}, "notes": {"on all the methods": ["Charges from +4 to 0 were calculated, in a supercell of 48 atoms whose images lie 11.1 Å apart. There, at one mean-value k-point, away from Γ, VASP relaxed 103 defect structures with PBEsol, and then, with r²SCAN+rVV10, the best at each charge that the defect held. A relaxation stops, often at its first step in the second functional, once it is predicted to gain under 4 meV more in the first or 8 meV in the second (16 after its first step), and that gain is counted. One that runs out of steps may have up to 50 meV left. The size correction (after Kumagai and Oba) uses a static permittivity of 9.4 to 10.0 by axis. Of the structures in PBEsol, 60 began from random places, at charges of +4, +3, +2, +1 and 0, and three of these came to no usable end. Where PBEsol left other forms near the best there, the lowest few were relaxed in r²SCAN+rVV10 too. Last, ten in PBEsol began from the best structure of a nearby charge. That stage, with its finds carried to nearby charges, lowered the first supercell's own state by 0.13 eV at +1. Since the first supercell's size can decide between close structures, two more of them, at charges of +2 and 0, were relaxed in r²SCAN+rVV10 in a larger one too. No clearly lower state came of that.", "Only its likeliest places and some random ones were calculated, so a lower one may have been missed.", "A guest that takes a host atom's site, and leaves that atom between the others, can count as this defect too, but the search often misses such forms. The values aren't compared with those of the two as separate defects, which may cost less.", "At a charge of +4 it has in effect taken one Cd's site in the first supercell, so the atom without a site is the host's.", "Only the nearest neighbours are listed, so longer bonds may be left out.", "Every value leaves out spin–orbit coupling, which in r²SCAN+rVV10 narrows the host's gap by 0.12 eV (11%).", "The host was relaxed with its symmetry kept. On a coarser k-mesh that both codes took, VASP's gap with the supercell's PAW files differs from our DFT code's in HSE06 by −0.005 eV (−0.3%), and in DD-RSH-CAM by +0.011 eV (+0.5%).", "DD-RSH-CAM's share of exact exchange comes from the electronic permittivity in r²SCAN, and wasn't made self-consistent. Fitted to the screening in the random-phase approximation on r²SCAN's bands, its inverse range is 1.19 Å⁻¹.", "The search can still miss a lower structure. In 91 settled defects of a random sample, twelve further random starting structures at each charge that they held lowered the least energy at some Fermi level by over 0.1 eV in 11, in r²SCAN's first supercell. The median of those falls was 0.4 eV (17% of the gap), and the largest 1.9 eV. Counting unstable charges too, 27 of 424 states fell by over 0.1 eV. This record's values include no such further random structures.", "At a charge of +1, the stage with random starts replaced the search's earlier state, for a gain of under 0.5 eV. That earlier state didn't go on to any larger supercell or hybrid, where it could be the lower. ", "To scale any error here, 0.1 eV is 6.3% of this crystal's gap in HSE06. The tests and other runs of ours that the methods' notes cite mostly used earlier builds of the programs."], "on r²SCAN+rVV10": ["Aligned by the mean electrostatic potential, HSE06's valence-band top lies 0.29 eV below r²SCAN+rVV10's, and its conduction-band bottom 0.22 eV above r²SCAN+rVV10's, whose gap is 1.07 eV with the supercell's settings. Unless it is said below, a deep level stays put while those edges move, so its depth changes by that edge's shift.", "With r²SCAN+rVV10, VASP also relaxed the states that are stable or nearly so in a larger supercell, of 96 atoms whose images lie 14.1 Å apart, and corrected them likewise. That changed their energies by +0.03 eV at +4, +0.14 eV at +3, +0.03 eV at +2, −0.01 eV at +1 and +0.02 eV at 0. In that cell they and the perfect crystal were last relaxed with four k-points in place of one, which by itself changed their energies by up to 0.01 eV. The results include those changes, while the structures and the relaxation that follows a capture are the first cell's. Any other charge takes the change of the nearest one that was repeated. Counting from the valence-band top, the first cell alone gave (+4/+2) at 0.37 eV; (+2/0) at 1.41 eV.", "The level (+4/+2) takes more than one electron at once (negative U), and there the charge +3 lies 0.42 eV higher. The level (+2/0) takes more than one electron at once, but there the charge +1 lies 0.06 eV higher, so near that a negative U isn't shown.", "At a charge of +2, it has 3 Se at 2.56 to 2.61 Å and 1 Cd at 3.12 Å. At a charge of +4, it has 4 Se at 2.28 to 2.34 Å, and one Cd atom has moved 2.9 Å away from it. At a charge of 0, it has 2 Se at 2.38 to 2.65 Å and 2 Cd at 2.52 to 2.69 Å, and 2 Cd atoms have moved 0.9 to 1.2 Å off their sites.", "At a charge of +3 the defect can capture a hole from the valence-band top, which frees 0.79 eV. The atoms then rearrange, by 35.0 amu^½ Å in mass-weighted distance. An atom moves by 1.5 Å or more, even to the nearest copy of the final structure. Any error in HSE06's gap passes into these energies. This capture is at the level (+4/+3), 0.79 eV above the valence-band top and 0.79 eV below the conduction-band bottom. That isn't among the levels above, since the state at a charge of +3 misses being stable by 0.42 eV where it comes nearest. In that state, with one unpaired electron and 41% of the atoms' spin on one Si, it has 3 Se at 2.34 Å. With the atoms held, the captured hole's level lies near its band as the supercell's own run has that, which needn't be at the edge from which these energies count. So it may be mixed with that band's states, which would weaken the forces, and the relaxation energy, the phonons' energy, the Huang–Rhys factor, the barrier and any emission aren't settled. One pair of parabolas doesn't describe so long a move, so the phonons' energy, the Huang–Rhys factor and the barrier can't be trusted. In our tests of an earlier version of this method in GaN, emission peaks were 0.15 to 0.9 eV too low, or 4 to 26% of its gap. The guest has a host atom's site at a charge of +4 but not at +3, so the zero-phonon line and any relaxation energy include that rearrangement, which a capture may not bring about.", "At a charge of +4 at least one starting structure didn't settle, or moved atoms too far out for this cell, and is left out. No run was made at a negative charge, since the search stops where PBEsol shows no level of the defect's own for more electrons, so such a state isn't ruled out.", "With the Fermi level less than 0.06 eV above the valence-band top its energy is below zero, so it would form until it had pushed the Fermi level back.", "The size correction reaches 3.0 eV in the first supercell, so the energy at a charge of +4 and +3 is less sure.", "The chemical potentials rest on energies at 0 K in r²SCAN+rVV10, by our DFT code, of the elements, the host and any competing phases, each relaxed within its symmetry and searched for lower magnetic states in small cells. Those phases were picked from lists of known and predicted crystals by earlier calculations and learned potentials' estimates, so one may have been missed. Unmeasured cells that seem to be only the host with a little of the guest weren't counted."], "on HSE06": ["Our DFT code then relaxed the perfect cell and five of the defect's structures in HSE06, on the same lattice but without dispersion forces. The perfect cell's atoms hardly moved. The valence-band top and the gap of 1.58 eV are HSE06's by our DFT code for the crystal's own cell, whose atoms were relaxed likewise, but on a k-mesh and with its symmetry kept. That hardly changed the gap.", "At each structure's end our DFT code searched for a lower electronic state, with the net spin free. The atoms were held in that search, so it can miss a state that is lower only once they have moved. For the states that count it found none more than 0.03 eV lower.", "With r²SCAN+rVV10, VASP also relaxed the states that are stable or nearly so in a larger supercell, of 96 atoms whose images lie 14.1 Å apart, and corrected them likewise. That changed their energies by +0.03 eV at +4, +0.14 eV at +3, +0.03 eV at +2, −0.01 eV at +1 and +0.02 eV at 0. In that cell they and the perfect crystal were last relaxed with four k-points in place of one, which by itself changed their energies by up to 0.01 eV. HSE06 wasn't run in that cell, and its energies at those charges are given the same changes. Any other charge takes the change of the nearest one that was repeated.", "As the Fermi level rises through the gap, the defect's charge goes from +4 to +2, then +1, then 0. (+4/+2) lies 0.42 eV above the valence-band top and 1.16 eV below the conduction-band bottom. It takes more than one electron at once (negative U), and there the charge +3 lies 0.38 eV higher. (+2/+1) is shallow: no deeper state of its electron was found, and a hydrogen-like model with a calculated band mass of 0.11 free-electron masses binds it by roughly 0.067 eV. (+1/0) lies 1.54 eV above the valence-band top and 0.05 eV below the conduction-band bottom. No negative state was found to be stable in the gap.", "Counting from the valence-band top, the study from r²SCAN+rVV10's energies, in the same gap, has (+4/+2) at 0.38 eV; (+2/0) at 1.40 eV.", "At a charge of +2, it has 3 Se at 2.54 to 2.59 Å. At a charge of +4, it has 4 Se at 2.28 to 2.34 Å, and one Cd atom has moved 2.9 Å away from it. At a charge of 0, it has 2 Se at 2.37 to 2.64 Å and 2 Cd at 2.54 to 2.69 Å, and 2 Cd atoms have moved 0.9 to 1.1 Å off their sites.", "The defect's own relaxation in HSE06 gained 0.01 eV at +4, 0.01 eV at +3, 0.01 eV at +2, 0.01 eV at +1 and 0.02 eV at 0.", "The following capture's numbers are only for information, and aren't settled, since one of its two states isn't counted as stable. At a charge of +3 the defect can capture a hole from the valence-band top, which frees 0.81 eV. The atoms then rearrange, by 35.1 amu^½ Å in mass-weighted distance, and give 1.66 eV to phonons, which is more than that, so it gives off no light. Of that relaxation, 0.07 eV is the correction for the cell's size, mostly for the ions' polarisation beyond it. The motion and its forces are only those within the cell. An atom moves by 1.5 Å or more, even to the nearest copy of the final structure. Any error in HSE06's gap passes into these energies. So this capture's relaxation probably includes a step from one well to another, which one pair of parabolas doesn't describe, and no phonon energy, Huang–Rhys factor, barrier or width is given. This capture is at the level (+4/+3), 0.81 eV above the valence-band top and 0.78 eV below the conduction-band bottom. That isn't among the levels above, since the state at a charge of +3 misses being stable by 0.38 eV where it comes nearest. In that state, with one unpaired electron and 41% of the atoms' spin on one Si, it has 3 Se at 2.32 Å. The guest has a host atom's site at a charge of +4 but not at +3, so the zero-phonon line and any relaxation energy include that rearrangement, which a capture may not bring about.", "At a charge of +4 at least one starting structure didn't settle, or moved atoms too far out for this cell, and is left out. No run was made at a negative charge, since the search stops where PBEsol shows no level of the defect's own for more electrons, so such a state isn't ruled out. No search was made for a distortion that traps its electron on the host's atoms, and one so light is taken to stay free.", "A shallow level's depth isn't the hybrid's own, since the model takes the mass and permittivity that the study in r²SCAN used."], "on DD-RSH-CAM": ["Our DFT code then relaxed the perfect cell and five of the defect's structures in DD-RSH-CAM, on the same lattice but without dispersion forces. The perfect cell's atoms hardly moved. The valence-band top and the gap of 2.10 eV are DD-RSH-CAM's by our DFT code for the crystal's own cell, whose atoms were relaxed likewise, but on a k-mesh and with its symmetry kept. That hardly changed the gap. DD-RSH-CAM's share of exact exchange falls from 100% at short range to 16% at long range, which is the inverse of the crystal's electronic permittivity, and is half way between at 0.4 Å.", "At each structure's end our DFT code searched for a lower electronic state, with the net spin free. The atoms were held in that search, so it can miss a state that is lower only once they have moved. For the states that count it found none more than 0.03 eV lower.", "With r²SCAN+rVV10, VASP also relaxed the states that are stable or nearly so in a larger supercell, of 96 atoms whose images lie 14.1 Å apart, and corrected them likewise. That changed their energies by +0.03 eV at +4, +0.14 eV at +3, +0.03 eV at +2, −0.01 eV at +1 and +0.02 eV at 0. In that cell they and the perfect crystal were last relaxed with four k-points in place of one, which by itself changed their energies by up to 0.01 eV. DD-RSH-CAM wasn't run in that cell, and its energies at those charges are given the same changes. Any other charge takes the change of the nearest one that was repeated.", "As the Fermi level rises through the gap, the defect's charge goes from +4 to +2, then 0. (+4/+2) lies 0.73 eV above the valence-band top and 1.37 eV below the conduction-band bottom. It takes more than one electron at once (negative U), and there the charge +3 lies 0.47 eV higher. (+2/0) lies 1.86 eV above the valence-band top and 0.24 eV below the conduction-band bottom. It takes more than one electron at once (negative U), and there the charge +1 lies 0.11 eV higher. No negative state was found to be stable in the gap.", "Counting from the valence-band top, the study from r²SCAN+rVV10's energies, in HSE06's gap of 1.6 eV, has (+4/+2) at 0.38 eV; (+2/0) at 1.40 eV. That puts (+4/+2) 1.21 eV and (+2/0) 0.18 eV below HSE06's conduction-band bottom.", "At a charge of +2, it has 3 Se at 2.53 to 2.58 Å. At a charge of +4, it has 4 Se at 2.27 to 2.33 Å, and one Cd atom has moved 2.9 Å away from it. At a charge of 0, it has 2 Se at 2.36 to 2.63 Å and 2 Cd at 2.56 to 2.71 Å, and 2 Cd atoms have moved 0.9 to 1.1 Å off their sites.", "The defect's own relaxation in DD-RSH-CAM gained 0.02 eV at +4, 0.01 eV at +3, 0.01 eV at +2, 0.01 eV at +1 and 0.02 eV at 0.", "The following capture's numbers are only for information, and aren't settled, since one of its two states isn't counted as stable. At a charge of +3 the defect can capture a hole from the valence-band top, which frees 1.20 eV. The atoms then rearrange, by 35.1 amu^½ Å in mass-weighted distance, and give 1.87 eV to phonons, which is more than that, so it gives off no light. Of that relaxation, 0.07 eV is the correction for the cell's size, mostly for the ions' polarisation beyond it. The motion and its forces are only those within the cell. An atom moves by 1.5 Å or more, even to the nearest copy of the final structure. Any error in DD-RSH-CAM's gap passes into these energies. So this capture's relaxation probably includes a step from one well to another, which one pair of parabolas doesn't describe, and no phonon energy, Huang–Rhys factor, barrier or width is given. This capture is at the level (+4/+3), 1.20 eV above the valence-band top and 0.91 eV below the conduction-band bottom. That isn't among the levels above, since the state at a charge of +3 misses being stable by 0.47 eV where it comes nearest. In that state, with one unpaired electron and 41% of the atoms' spin on one Si, it has 3 Se at 2.31 Å. The guest has a host atom's site at a charge of +4 but not at +3, so the zero-phonon line and any relaxation energy include that rearrangement, which a capture may not bring about.", "At a charge of +4 at least one starting structure didn't settle, or moved atoms too far out for this cell, and is left out. No run was made at a negative charge, since the search stops where PBEsol shows no level of the defect's own for more electrons, so such a state isn't ruled out."]}, "run_times": ["HSE06 single point, with a search for lower states, in our DFT code, 2 runs (48 to 49 atoms): 186 to 189 s each on 8 vCPUs (AMD EPYC, Intel Xeon).", "HSE06 relaxation, with a search for lower states, in our DFT code, 7 runs (48 to 49 atoms): 92 to 1,081 s each on 8 vCPUs (AMD EPYC, Intel Xeon).", "HSE06 band edges of the host in our DFT code (4 atoms): 6 s on 16 vCPUs (AMD EPYC).", "HSE06 relaxation of the host's own cell in our DFT code (4 atoms): 55 s on 8 vCPUs (Intel Xeon).", "DD-RSH-CAM single point, with a search for lower states, in our DFT code, 2 runs (48 to 49 atoms): 236 to 419 s each on 8 vCPUs (AMD EPYC, Intel Xeon).", "DD-RSH-CAM relaxation, with a search for lower states, in our DFT code, 7 runs (48 to 49 atoms): 107 to 1,100 s each on 8 vCPUs (AMD EPYC, Intel Xeon).", "DD-RSH-CAM band edges of the host in our DFT code (4 atoms): 9 s on 16 vCPUs (AMD EPYC).", "DD-RSH-CAM relaxation of the host's own cell in our DFT code (4 atoms): 51 s on 8 vCPUs (Intel Xeon).", "HSE06 single point of a reference in our DFT code (2 atoms): 7 s on 8 vCPUs (AMD EPYC).", "r²SCAN+rVV10 single point, with a search for lower states, in our DFT code, 4 runs (48 to 49 atoms): 43 to 71 s each on 8 vCPUs (AMD EPYC).", "r²SCAN+rVV10 single point of a reference in our DFT code (2 atoms): 3 s on 8 vCPUs (AMD EPYC).", "G₀W₀ of the host in our DFT code (4 atoms): 16 s on 16 vCPUs (AMD EPYC).", "G₀W₀ of a doped supercell in our DFT code, 2 runs (49 atoms): 467 to 484 s each on 16 vCPUs (Intel Xeon)."]}